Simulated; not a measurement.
{"formula": "LaNbSi", "space_group": "P4/nmm", "property": "electric field gradients and quadrupole couplings", "method": {"name": "r²SCAN", "program": "dft", "known_error": "In our tests on 74 crystals, none a known magnet or with a U, 83 quadrupole couplings lay typically 10% from the measured ones, but small ones can be far off, and in four salts with nearly degenerate d orbitals Fe's Mössbauer splittings were mostly 1.6 to 3 times too large."}, "notes": ["The gradients are for atoms at rest. Vzz is the tensor's principal value of largest size. A coupling is the size of eQVzz/h, for the isotope's tabulated quadrupole moment Q (Stone, IAEA, INDC(NDS)-0833, 2021).", "The gradients are those of the magnetic state, whose order, uneven filling of the orbitals or slight distortion can give a site a gradient or an asymmetry that the structure's symmetry forbids. Where it makes a site's atoms differ, the largest is given. An NQR line leaves out the hyperfine field of that order, which would split it."], "caution": "Some of these results are doubtful; see the notes after them.", "structure": {"origin_choice": 2, "cell": {"a": 4.078, "c": 8.441}, "sites": [["La", "2c", 0.25, 0.25, 0.3502], ["Nb", "2a", 0.75, 0.25, 0], ["Si", "2c", 0.25, 0.25, 0.7894]], "relaxed_in": "r²SCAN", "starting_structure": "a calculated one from the Alexandria database"}, "values": {"sites": {"La": {"Vzz_1e21_V_per_m2": -4.09, "asymmetry": 0.21, "isotope": "139La", "quadrupole_coupling_size_MHz": 20.4, "highest_NQR_line_MHz": 4.34}, "Nb": {"Vzz_1e21_V_per_m2": 0.93, "asymmetry": 0.14, "Vzz_axis": "along c", "isotope": "93Nb", "quadrupole_coupling_size_MHz": 7.22, "highest_NQR_line_MHz": 1.2}, "Si": {"Vzz_1e21_V_per_m2": -0.21, "asymmetry": 0.01}}}, "ground_state": {"method": "r²SCAN", "program": "dft", "energy_above_hull_meV_per_atom": 25, "magnetic_order": "antiferromagnetic"}, "notes_on_the_results": {"notes": ["At Nb, a coarser mesh of k-points changes the gradient by 6%.", "By Löwdin's projections, Nb's d orbitals hold 4.29 electrons, and dxy + dx²−y² − (dxz + dyz)/2 − dz² is +0.11, with z along the axis of Vzz. These counts move charge from anions to cations, so they compare only between sites with like neighbours, and to about 0.03 electron. A positive imbalance makes Vzz more positive, but uneven p orbitals, which aren't counted, often outweigh it.", "At La and Si, a coarser mesh of k-points may change the gradient by up to a quarter, or by 0.04 × 10²¹ V/m² where it is small.", "The remaining notes are on the crystal's structure and ground state.", "Each spin is spread over several atoms or lies between them. The spin density's absolute value adds up to 0.59 μB per formula unit, and the moments within atomic spheres, without their signs, to 0.13. The state that counts as parallel spins has a net moment of 0.59 μB per formula unit. DFT often gives a metal weak moments that the real one lacks, so this one's may not be real.", "In its magnetic order, a distortion strains the crystal by up to 0.6% and shifts atoms by up to 0.02 Å, which is averaged out in the structure that is given."]}, "run_times": {"this_property": ["r²SCAN single point with electric field gradients, 2 runs (12 atoms, spin-polarised): 2.7 min (288 k-points) and 3.9 min (672 k-points) on 4 vCPUs (Intel Xeon).", "r²SCAN single point with electric field gradients, 2 runs (12 atoms, spin-polarised): 4.1 min (288 k-points) and 7.9 min (672 k-points) on 16 vCPUs (Intel Xeon).", "r²SCAN single point (12 atoms, 288 k-points, spin-polarised): 3.4 min on 4 vCPUs (Intel Xeon).", "r²SCAN single point (12 atoms, 288 k-points, spin-polarised): 2.4 min on 16 vCPUs (Intel Xeon).", "Together these used 4.5 vCPU-hours."]}}